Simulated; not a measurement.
{"formula": "Sc3NiPt2In3", "space_group": "P-62m", "property": "electron–phonon coupling and superconductivity", "method": {"name": "Harmonic phonons and their coupling to the electrons by linear response in PBEsol, with spin–orbit coupling, and then the isotropic Eliashberg equations, with an assumed μ* of 0.13, the conventional value (arXiv:cond-mat/9604124), which we take at the phonons' root mean square energy", "program": "dft", "known_error": "In our tests on 11 heavy superconductors it gave 0.4 to 3.4 times the measured transition temperatures, and typically 0.8 times."}, "notes": ["The mesh of phonons stands for a supercell 14 Å wide. The electrons' smearing of 0.4 eV, with which the phonons were calculated, can hide a weak charge-density wave. For the sums over the Fermi surface, the phonons and their coupling were interpolated onto a much denser mesh.", "Spin fluctuations are left out, and if they are strong here they would lower the transition, or remove it.", "Our own script gets the gap at 0 K, which is Δ and not 2Δ, from the isotropic transition by Mitrović's fit, the coherence length from that gap, and the penetration depth from λ and the plasma energy, as means over directions for a crystal without defects.", "It's in PBEsol since we don't run r²SCAN's linear response with spin–orbit coupling."], "caution": "Some of these results are doubtful; see the notes after them.", "values": {"electron_phonon_coupling_lambda": 0.49, "lambda_by_the_element_that_moves": {"Sc": 0.15, "Ni": 0.05, "Pt": 0.13, "In": 0.15}, "three_lowest_branches_share_of_lambda_percent": 32, "most_strongly_coupled_share_of_the_zone_that_gives_half_of_lambda_percent": 40, "superconducting_temperature_K": 0.72, "superconducting_temperature_at_other_mu_star_K": {"0.10": 1.3, "0.16": 0.35}, "superconducting_temperature_anisotropic_K": 0.87, "superconducting_temperature_by_mcmillans_formula_K": 0.89, "superconducting_temperature_by_allen_and_dynes_formula_K": 0.91, "superconducting_gap_meV": 0.11, "london_penetration_depth_nm": 68, "coherence_length_nm": 450, "sommerfeld_coefficient_with_phonon_enhancement_mJ_per_K2_per_mol_of_formula_units": 23, "states_of_both_spins_at_fermi_level_per_eV_per_atom": 0.73, "plasma_energy_eV": 3.5, "root_mean_square_fermi_speed_1e6_m_per_s": 0.35, "coupling_weighted_logarithmic_mean_phonon_energy_meV": 12, "coupling_weighted_root_mean_square_phonon_energy_meV": 17, "lambda_times_mean_square_phonon_energy_meV2": 140, "phonon_energy_below_which_half_of_lambda_lies_meV": 13, "highest_phonon_energy_meV": 31}, "structure": {"cell": {"a": 7.531, "c": 3.413}, "sites": [["Sc", "3f", 0.4042, 0, 0], ["Ni", "1a", 0, 0, 0], ["Pt", "2d", "1/3", "2/3", 0.5], ["In", "3g", 0.7416, 0, 0.5]], "relaxed_in": "r²SCAN", "starting_structure": "a guess, made by putting other elements into another crystal's structure, and relaxing or resizing it with learned potentials"}, "ground_state": {"method": "r²SCAN", "program": "dft", "energy_above_hull_meV_per_atom": 0, "magnetic_order": "none"}, "notes_on_the_results": {"notes": ["The values aren't for the structure given, but for the one to which it relaxes again in PBEsol without spin–orbit coupling, where its volume is 2.0% smaller.", "The anisotropic transition temperature is from equations that let the gap vary over the Fermi surface, and follow the density of states away from the Fermi level. At a quarter of that temperature, the middle 90% of the states at the Fermi level have gaps of 0.086 to 0.164 meV, a spread of 62% of their mean. With a transition under 1 K, that spread is unsure, and isn't among the values.", "With an eighth of the points on the mesh for the Fermi surface, λ comes out 1% higher, and the transition within 0.1 K. The full mesh's density of states is within 3% of the converged one. The phonons' own mesh wasn't refined."]}, "run_times": {"this_property": ["PBEsol single point, 2 runs (9 atoms): 8 s (63 k-points) and 20 s (735 k-points) on 4 vCPUs (Intel Xeon).", "PBEsol relaxation (9 atoms, 275 k-points, 5 steps): 22 s on 4 vCPUs (Intel Xeon).", "PBEsol+SOC DFPT electron–phonon coupling with its ground state, Boltzmann resistivity and Eliashberg equations (9 atoms, 128 k-points, 16-point q-mesh, 3,456-point fine k- and q-mesh): 32 min on 60 vCPUs (Intel Xeon).", "Together these used 32 vCPU-hours."]}}